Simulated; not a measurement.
{"series": "Ions by the loss of OMe from M(SiH3)(OMe)3, in the gas", "what_changes": "the central atom, M", "about": "These values are gathered from the members' own records, and the series may have further members that aren't given here. A pair of members is compared in the methods that have both. The methods disagree on it if two put it in opposite orders, each by more than any stated margin, and it's otherwise too close to tell if one is within that margin. Signs are counted likewise. A percentage is null where the mean size is within the margin. Agreement between methods doesn't show that they're right.", "quantities": [{"quantity": "the threshold at 0 K of dissociative attachment, with the electron on what is lost, in eV", "methods_and_checks": ["A threshold is the least energy that an electron has to bring for the parts at rest, with no barrier or resonance calculated, and a negative one means that the step gives out energy. Single points in PySCF, in a triple-zeta basis with diffuse functions (quadruple zeta for CCSD(T)), on ωB97X-D3(BJ) structures, with a shared spin–orbit shift and, unless the value is vertical, zero-point energy. A member may never have been made. Each ion has the lowest form that any start reached. Other isomers weren't searched for, and may lie lower. Thresholds of attachment aren't checked against measurements."], "members": [{"member": "e⁻ + Ti(SiH3)(OMe)3 → Ti(SiH3)(OMe)2 + OCH3⁻", "ωB97M-V": 2.73, "PBE0-D3(BJ)": 2.82, "r²SCAN-D4": 3.05, "B2GP-PLYP-D3(BJ)": 3.05}, {"member": "e⁻ + Zr(SiH3)(OMe)3 → Zr(SiH3)(OMe)2 + OCH3⁻", "ωB97M-V": 3.64, "PBE0-D3(BJ)": 3.58, "r²SCAN-D4": 3.54, "B2GP-PLYP-D3(BJ)": 3.75}, {"member": "e⁻ + Hf(SiH3)(OMe)3 → Hf(SiH3)(OMe)2 + OCH3⁻", "ωB97M-V": 3.96, "PBE0-D3(BJ)": 3.87, "r²SCAN-D4": 3.85, "B2GP-PLYP-D3(BJ)": 4.04}], "agreement": {"margin": 0.05, "all methods": {"on_each_member's_sign": {"agree": 3, "disagree": 0}, "on_each_pair's_order": {"agree": 3, "disagree": 0}}, "PBE0-D3(BJ) against ωB97M-V": {"on_each_member's_sign": {"agree": 3, "disagree": 0}, "on_each_pair's_order": {"agree": 3, "disagree": 0}, "mean_difference": -0.02, "mean_absolute_difference_as_percent_of_the_mean_size": 2.3, "mean_absolute_difference_in_changes_between_members_as_percent_of_their_mean_size": 14.6}, "r²SCAN-D4 against ωB97M-V": {"on_each_member's_sign": {"agree": 3, "disagree": 0}, "on_each_pair's_order": {"agree": 3, "disagree": 0}, "mean_difference": 0.0367, "mean_absolute_difference_as_percent_of_the_mean_size": 5.1, "mean_absolute_difference_in_changes_between_members_as_percent_of_their_mean_size": 35.0}, "B2GP-PLYP-D3(BJ) against ωB97M-V": {"on_each_member's_sign": {"agree": 3, "disagree": 0}, "on_each_pair's_order": {"agree": 3, "disagree": 0}, "mean_difference": 0.17, "mean_absolute_difference_as_percent_of_the_mean_size": 4.9, "mean_absolute_difference_in_changes_between_members_as_percent_of_their_mean_size": 19.5}}}, {"quantity": "the threshold at 0 K of dissociative ionisation, in eV", "methods_and_checks": ["A threshold is the least energy that an electron has to bring for the parts at rest, with no barrier or resonance calculated, and a negative one means that the step gives out energy. Single points in PySCF, in a triple-zeta basis with diffuse functions (quadruple zeta for CCSD(T)), on ωB97X-D3(BJ) structures, with a shared spin–orbit shift and, unless the value is vertical, zero-point energy. A member may never have been made. Each ion has the lowest form that any start reached. Other isomers weren't searched for, and may lie lower. The check that follows covers only the members that are marked as within it. On 16 measured thresholds of dissociative ionisation (of halomethanes, three hydrides and three carbonyls), ωB97M-V is off by a mean of 0.25 eV (2.1%), which passes the limit of 3% that was set beforehand, as do its trends."], "members": [{"member": "e⁻ + Ti(SiH3)(OMe)3 → Ti(SiH3)(OMe)2⁺ (rearranged) + OCH3 + 2 e⁻", "note": "Ti(SiH3)(OMe)2⁺ has 1 new Ti–H contact at a bonding distance (2.18 Å) and 1 new Si–O contact at a bonding distance (1.68 Å). So this value isn't comparable with an intact ion's. The methods disagree on the spin of Ti(SiH3)(OMe)2⁺: the singlet is lower in r²SCAN-D4 and B2GP-PLYP-D3(BJ), by up to 0.29 eV. The relaxed Ti(SiH3)(OMe)2⁺ is taken as the triplet in every method.", "ωB97M-V": 10.82, "PBE0-D3(BJ)": 10.95, "r²SCAN-D4": 11.25, "B2GP-PLYP-D3(BJ)": 11.2}, {"member": "e⁻ + Zr(SiH3)(OMe)3 → Zr(SiH3)(OMe)2⁺ + OCH3 + 2 e⁻", "ωB97M-V": 11.23, "PBE0-D3(BJ)": 11.03, "r²SCAN-D4": 10.98, "B2GP-PLYP-D3(BJ)": 11.27}, {"member": "e⁻ + Hf(SiH3)(OMe)3 → Hf(SiH3)(OMe)2⁺ + OCH3 + 2 e⁻", "ωB97M-V": 11.47, "PBE0-D3(BJ)": 11.27, "r²SCAN-D4": 11.29, "B2GP-PLYP-D3(BJ)": 11.51}], "agreement": {"margin": 0.05, "all methods": {"on_each_member's_sign": {"agree": 3, "disagree": 0}, "on_each_pair's_order": {"agree": 1, "disagree": 1, "too_close_to_tell": 1}}, "PBE0-D3(BJ) against ωB97M-V": {"on_each_member's_sign": {"agree": 3, "disagree": 0}, "on_each_pair's_order": {"agree": 3, "disagree": 0}, "mean_difference": -0.09, "mean_absolute_difference_as_percent_of_the_mean_size": 1.6, "mean_absolute_difference_in_changes_between_members_as_percent_of_their_mean_size": 50.8}, "r²SCAN-D4 against ωB97M-V": {"on_each_member's_sign": {"agree": 3, "disagree": 0}, "on_each_pair's_order": {"agree": 1, "disagree": 1, "too_close_to_tell": 1}, "mean_difference": 0.0, "mean_absolute_difference_as_percent_of_the_mean_size": 2.6, "mean_absolute_difference_in_changes_between_members_as_percent_of_their_mean_size": 104.6}, "B2GP-PLYP-D3(BJ) against ωB97M-V": {"on_each_member's_sign": {"agree": 3, "disagree": 0}, "on_each_pair's_order": {"agree": 3, "disagree": 0}, "mean_difference": 0.153, "mean_absolute_difference_as_percent_of_the_mean_size": 1.4, "mean_absolute_difference_in_changes_between_members_as_percent_of_their_mean_size": 52.3}}}, {"quantity": "the threshold at 0 K of dissociative attachment, with the electron on what remains, in eV", "methods_and_checks": ["A threshold is the least energy that an electron has to bring for the parts at rest, with no barrier or resonance calculated, and a negative one means that the step gives out energy. Single points in PySCF, in a triple-zeta basis with diffuse functions (quadruple zeta for CCSD(T)), on ωB97X-D3(BJ) structures, with a shared spin–orbit shift and, unless the value is vertical, zero-point energy. A member may never have been made. Each ion has the lowest form that any start reached. Other isomers weren't searched for, and may lie lower. Thresholds of attachment aren't checked against measurements."], "members": [{"member": "e⁻ + Ti(SiH3)(OMe)3 → Ti(SiH3)(OMe)2⁻ + OCH3", "ωB97M-V": 3.26, "PBE0-D3(BJ)": 3.28, "r²SCAN-D4": 3.58, "B2GP-PLYP-D3(BJ)": 3.82}, {"member": "e⁻ + Zr(SiH3)(OMe)3 → Zr(SiH3)(OMe)2⁻ + OCH3", "note": "The singlet of Zr(SiH3)(OMe)2⁻ lies too close to its triplet to be sure of its spin.", "ωB97M-V": 4.46, "PBE0-D3(BJ)": 4.24, "r²SCAN-D4": 4.19, "B2GP-PLYP-D3(BJ)": 4.71}, {"member": "e⁻ + Hf(SiH3)(OMe)3 → Hf(SiH3)(OMe)2⁻ + OCH3", "ωB97M-V": 4.86, "PBE0-D3(BJ)": 4.74, "r²SCAN-D4": 4.79, "B2GP-PLYP-D3(BJ)": 4.95}], "agreement": {"margin": 0.05, "all methods": {"on_each_member's_sign": {"agree": 3, "disagree": 0}, "on_each_pair's_order": {"agree": 3, "disagree": 0}}, "PBE0-D3(BJ) against ωB97M-V": {"on_each_member's_sign": {"agree": 3, "disagree": 0}, "on_each_pair's_order": {"agree": 3, "disagree": 0}, "mean_difference": -0.107, "mean_absolute_difference_as_percent_of_the_mean_size": 2.9, "mean_absolute_difference_in_changes_between_members_as_percent_of_their_mean_size": 15.0}, "r²SCAN-D4 against ωB97M-V": {"on_each_member's_sign": {"agree": 3, "disagree": 0}, "on_each_pair's_order": {"agree": 3, "disagree": 0}, "mean_difference": -0.00667, "mean_absolute_difference_as_percent_of_the_mean_size": 5.2, "mean_absolute_difference_in_changes_between_members_as_percent_of_their_mean_size": 36.9}, "B2GP-PLYP-D3(BJ) against ωB97M-V": {"on_each_member's_sign": {"agree": 3, "disagree": 0}, "on_each_pair's_order": {"agree": 3, "disagree": 0}, "mean_difference": 0.3, "mean_absolute_difference_as_percent_of_the_mean_size": 7.2, "mean_absolute_difference_in_changes_between_members_as_percent_of_their_mean_size": 29.4}}}]}